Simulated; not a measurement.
{"formula": "RuOF", "space_group": "P4_2/m", "property": "Bader charges", "method": {"name": "r²SCAN, with Bader's analysis of the density", "program": "our DFT code", "known_error": "In our tests on over 100 crystals, our DFT code's and VASP's mean charges of an element differed by 0.01 e in the median, and by about 0.3 e at most, in perchlorates, where our DFT code's match a calculation with all the electrons."}, "notes": ["A Bader charge is not an oxidation state: in a salt it's usually smaller, and in an alloy it also counts how the atoms share the space.", "Our own script averages the atoms' charges, and gives any maximum of the density on a bond between two like atoms of a non-metal or metalloid to those atoms.", "The remaining notes are on the crystal's structure and ground state.", "r²SCAN can choose the wrong magnetic order, or give one to a crystal that really has none."], "caution": "The crystal's structure or ground state is in some doubt; see the notes after the results.", "values": {"mean_charges_e": {"Ru": 1.61, "O": -0.91, "F": -0.7}, "mean_basin_volumes_Å3": {"Ru": 12.3, "O": 10.6, "F": 11.6}}, "structure": {"cell": {"a": 6.662, "c": 3.118}, "sites": [["Ru", "4j", 0.2281, 0.2352, 0], ["O", "4j", 0.244, 0.9524, 0], ["F", "4j", 0.247, 0.5524, 0]], "relaxed_in": "r²SCAN", "starting_structure": "a calculated one from the Alexandria database"}, "ground_state": {"method": "r²SCAN", "program": "our DFT code", "energy_above_hull_meV_per_atom": 72, "magnetic_order": "antiferromagnetic"}, "notes_on_the_results": {"notes": ["The remaining notes are on the crystal's structure and ground state.", "Without a U, the gap in r²SCAN of a compound with moments on an open d shell can be several times too narrow.", "The ground state leaves out spin–orbit coupling, which is strong on Ru, and can change or remove the moments, and with them the order and any gap."]}, "run_times": {"this_property": ["Our DFT code, r²SCAN single point with Bader charges (24 atoms, 320 k-points, spin-polarised): 37 s on 16 vCPUs (AMD EPYC)."]}}